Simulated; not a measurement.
{"formula": "Y3NiCu3", "space_group": "C2/m", "property": "relaxed structure and formation energy", "method": {"name": "r²SCAN", "program": "dft", "known_error": "On alloys and other crystals with few anions or none in our tests, it missed measured formation enthalpies by 0.05 eV per atom and volumes by 1.5% on average. Its competing phases and elements may have used any of our builds. Put on one zero, their energies agreed within 0.13 meV per atom in nine of ten, but about one magnetic run in fifty ended in another state."}, "notes": ["A learned potential took the relaxation's first steps, and DFT finished it. No distortion of lower symmetry was looked for, except any that an order of spins or orbitals brings, so the crystal may be unstable against one.", "The hull is built from a list of measured and predicted phases of these elements, in the same method. Most of those were relaxed by a learned potential and then loosely by DFT, which in a few left the potential's cell as it was.", "In our tests the cohesive energies of 22 transition metals missed by 0.4 eV per atom on average, and a compound carries its elements' errors in proportion.", "The states at the Fermi level are averaged over about 0.1 eV.", "A label such as Y1 counts that element's sites, in the structure's order.", "The formation energy is relative to hcp Y (ferromagnetic in r²SCAN, unlike the real metal; the moments lower that metal by about 40 meV per Y atom), ferromagnetic fcc Ni and fcc Cu.", "Our list of phases has no other structure of this formula, so none was compared."], "values": {"formation_energy_eV_per_atom": -0.264, "energy_above_hull_meV_per_atom": 19, "cohesive_energy_eV_per_atom": 4.36, "band_gap_eV": 0.0, "states_at_fermi_level_per_eV_per_atom": 0.6, "unenhanced_sommerfeld_coefficient_mJ_per_K2_per_mol_of_atoms": 1.43, "density_g_per_cm3": 6.19, "volume_Å3_per_atom": 19.76, "magnetic_order": "none", "dimensions_of_bonding": 3, "is_polar": false, "nearest_neighbours_Å": {"Ni–Cu": 2.38, "Cu–Cu": 2.5, "Y–Ni": 2.81, "Y–Cu": 2.86}, "neighbours": {"Y1": "4 Ni (2 at 2.81, 1 at 3.03 and 1 at 3.29 Å), 7 Cu at 2.88 to 3.08 Å and 2 Y at 3.54 and 3.62 Å", "Y2": "7 Cu at 2.86 to 3.04 Å and 6 Y at 3.57 to 3.70 Å", "Y3": "6 Cu at 2.87 to 3.09 Å, 2 Ni at 2.87 Å and 6 Y at 3.54 to 3.74 Å", "Ni": "3 Cu (2 at 2.38 and 1 at 2.48 Å) and 6 Y at 2.81 to 3.29 Å [1 more Cu at 3.11 Å]", "Cu1": "2 Ni at 2.38 Å, 1 Cu at 2.50 Å and 6 Y at 2.88 to 3.04 Å", "Cu2": "2 Cu at 2.59 and 2.60 Å and 7 Y at 2.86 to 3.09 Å", "Cu3": "1 Ni at 2.48 Å, 1 Cu at 2.59 Å and 7 Y at 2.87 to 3.08 Å"}, "shortest_distances_of_other_pairs_Å": {"Ni–Ni": 3.89}, "lowest_mixture_of_other_formulas": [{"formula": "YCu2", "space_group": "Imma", "share_of_atoms": 0.429, "formation_energy_eV_per_atom": -0.244, "structure_is_from": "the Materials Project"}, {"formula": "Y4NiCu3", "space_group": "Pm", "share_of_atoms": 0.381, "formation_energy_eV_per_atom": -0.282, "structure_is_by_analogy": true}, {"formula": "YNi", "space_group": "Pnma", "share_of_atoms": 0.191, "formation_energy_eV_per_atom": -0.374, "structure_is_from": "the Materials Project"}], "energy_above_that_mixture_meV_per_atom": 19}, "structure": {"cell": {"a": 10.068, "b": 3.888, "c": 14.901, "beta": 108.42}, "sites": [["Y", "4i", 0.0575, 0, 0.3965], ["Y", "4i", 0.103, 0, 0.9222], ["Y", "4i", 0.2563, 0, 0.2388], ["Ni", "4i", 0.2501, 0, 0.6205], ["Cu", "4i", 0.3726, 0, 0.4532], ["Cu", "4i", 0.3946, 0, 0.9222], ["Cu", "4i", 0.4551, 0, 0.7661]], "relaxed_in": "r²SCAN", "before_relaxation": {"source": "a calculated one from the Alexandria database", "space_group": "C2/m", "cell": {"a": 10.049, "b": 3.903, "c": 14.894, "beta": 106.83}, "sites": [["Y", "4i", 0.0365, 0, 0.3907], ["Y", "4i", 0.1071, 0, 0.9225], ["Y", "4i", 0.2468, 0, 0.2389], ["Ni", "4i", 0.2633, 0, 0.6201], ["Cu", "4i", 0.3585, 0, 0.4613], ["Cu", "4i", 0.3964, 0, 0.9227], ["Cu", "4i", 0.466, 0, 0.767]]}}, "notes_on_the_results": {"notes": ["No lower state came from starting with parallel or opposed spins."]}, "run_times": {"relaxation_and_ground_state": ["The learned potential PET-OMat, first guess at the structure, which DFT may not use (14 atoms): 9 s on 4 vCPUs (AMD EPYC).", "r²SCAN single point, 12 runs: from 19 s (14 atoms, 120 k-points, light settings) to 93 s (28 atoms, 60 k-points, spin-polarised, light settings) on 4 vCPUs, summing to 10 min.", "r²SCAN relaxation (14 atoms, 144 k-points, 9 steps): 86 s on 4 vCPUs (Intel Xeon 6975P-C).", "r²SCAN single point with band energies (14 atoms, 192 k-points, bands at 253 k-points): 3 s on one H100 GPU.", "Together these used 48 vCPU-minutes and 3 s of an H100."]}}